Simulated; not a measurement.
{"material": "amorphous SiO₂/largely crystalline HfO₂ with an oxide layer of 75% Sc and 25% Y", "family": "dipole layers between amorphous silica and largely crystalline hafnia", "design": {"dopant": "Y", "codopant": "Sc", "share": 75}, "added_cations_1e14_per_cm2": {"Sc": 5.44, "Y": 1.81}, "method": "Learned potentials made this structure. NEP89 quenched the two films, and PET-MAD relaxed them, and then, with every mass set to 25 u, melted the middle of the stack at 5000 K, held it at 3200 K for 4.5 ps, cooled it to 1400 K in 9 ps and then to 100 K, and relaxed it. r²SCAN at 500 eV (PAW, Γ point, dipole correction) then relaxed it for up to 12 steps, towards 0.12 eV/Å. Atoms tagged 0 stayed where the potentials put them, and those tagged 2 moved as one body. The undoped stacks' and crystalline oxides' values were calculated beforehand in the DFT code, with the same PAW files. A threshold shift is the vacuum step of a blank, which is the same stack with a layer of HfO₂, less this stack's.", "check_against_measurements": "This method missed its check: for six elements, differences between mean shifts were 0.32 V off, where 0.25 was allowed and predicting no change gives 0.44. That supports a large change's direction, and not its size. The other quantities are unchecked. Measured with Sc alone, in other stacks: −0.05 V for a whole film of its oxide, with fixed charge taken out (Adachi et al., ECS Transactions 11(4), 157, 2007). Measured with Y alone, in other stacks: −0.14 V for 0.1 nm of its oxide, and −0.22 V for 0.7 nm (Zheng et al., IEEE Transactions on Electron Devices, 2022).", "limits": "There is no silicon channel, gate metal or fixed charge, and the layer was put at the interface by hand. The potentials have no explicit long-range electrostatics. PET-MAD's energies favour large dipoles more than r²SCAN's do, so it probably exaggerates differences between layers. The slab's free faces can set its gap. The melt's height is fixed by an assumed volume for each oxide, which the added thickness mostly repeats.", "note": "This is one small glass. Its step scatters from glass to glass by 0.6 to 1.2 V, depending on the layer, so only the mean of many is a prediction. A state's shares are as the DFT code divides it among the atoms, and another division would give other shares.", "zero_of_the_shifts": "The blank only adds HfO₂ to HfO₂, which should shift nothing, yet its vacuum step lies 0.26 ± 0.05 V from that of the stack with no layer, for an unknown cause. So the zero of these shifts is unsure by about that much, and those from the blank were mostly more negative than the measured ones. This layer's mean shift is negative from the blank and positive from the stack with no layer, so the calculation doesn't show which way it moves a threshold.", "threshold_shift_of_all_cells_V": {"mean": -0.136, "standard_error": 0.066, "cells": 128, "mean_from_the_stack_with_no_layer": 0.129}, "r2SCAN": {"vacuum_step_hafnia_less_silica_eV": -1.547, "slab_gap_eV": 3.731, "highest_filled_state_shares": {"O": 0.95, "Si": 0.05, "Hf": 0.0, "Y": 0.0, "Sc": 0.0}, "lowest_empty_state_shares": {"O": 0.2, "Si": 0.01, "Hf": 0.07, "Y": 0.01, "Sc": 0.71}, "threshold_shift_V": 0.579, "largest_force_left_eV_per_angstrom": 0.102, "dopants": {"Sc": {"effective_coordination_number": 5.26, "oxygen_bond_angstrom": 2.112, "share_of_its_oxygens_on_Si": 0.5, "share_of_its_oxygens_on_Hf": 0.62}, "Y": {"effective_coordination_number": 5.23, "oxygen_bond_angstrom": 2.25, "share_of_its_oxygens_on_Si": 0.7, "share_of_its_oxygens_on_Hf": 0.2}}, "Si_O_Si_bridges": 40, "oxygens_on_one_Si": 17, "O_O_bonds": 0}, "structure_from_the_learned_potentials": {"cell_angstrom": [10.5, 10.5, 29.0], "elements": "O O O Si O O Si O O Si Si Si O O Si Si O Si O Si O Si Si Si O O Si O Si O O O Si Si O O Si O O Si O O Si O O O O O O O O O O Si O Si Si O O Si O O O O O O O O Si O O O O Hf Hf O O O O O O O O Hf Hf O O Hf O O O Hf O O O O Hf Hf O O O O Hf O Hf O O O Hf O Hf Hf O O O O O Hf Hf Hf O O O Hf Hf O O Hf O Hf O O O Hf O Hf O O O O Hf O Hf O O O O O O Y O O O Sc O Y Sc O Sc Sc Sc O O Sc", "tags": "01101111001111000100001000001101110101111011110100001100111001111000101021211221222121121211111111222211122221221211122112212211122222112112221111111111111111111111", "positions_angstrom": [[9.99, 1.163, 5.427], [7.066, 1.358, 10.836], [7.001, 7.401, 12.426], [6.334, 0.602, 7.217], [10.152, 8.255, 9.397], [6.387, 5.827, 16.157], [8.448, 7.472, 13.168], [0.61, 9.813, 11.19], [8.33, 4.993, 7.919], [7.31, 4.896, 9.183], [0.39, 2.4, 9.386], [4.493, 8.647, 9.955], [8.348, 9.61, 10.685], [0.533, 3.962, 9.869], [10.016, 8.405, 7.807], [2.273, 7.023, 7.037], [2.165, 5.665, 6.139], [5.144, 4.727, 16.042], [5.89, 4.426, 8.503], [10.462, 2.546, 6.216], [2.137, 4.033, 8.208], [7.879, 7.685, 5.993], [6.119, 6.497, 11.371], [8.198, 4.75, 6.302], [9.816, 9.944, 7.306], [5.176, 10.099, 6.665], [4.969, 8.501, 6.887], [7.59, 0.715, 6.198], [8.254, 2.456, 10.917], [7.05, 6.253, 10.031], [8.616, 7.689, 7.431], [5.079, 1.913, 12.956], [1.903, 5.579, 11.906], [9.824, 8.888, 10.836], [2.608, 6.528, 8.562], [7.87, 3.784, 10.149], [9.007, 10.452, 5.982], [0.773, 5.216, 13.074], [2.779, 4.498, 10.931], [7.041, 10.392, 10.178], [2.896, 0.51, 11.99], [3.49, 7.952, 6.442], [7.43, 9.782, 14.934], [6.556, 9.128, 16.191], [9.608, 1.862, 10.293], [8.226, 2.907, 12.477], [8.546, 9.016, 5.23], [9.587, 7.846, 12.069], [6.987, 0.029, 8.582], [0.841, 7.789, 7.086], [8.214, 6.169, 5.46], [1.482, 3.083, 5.855], [4.791, 7.385, 10.933], [2.694, 9.088, 14.893], [6.249, 7.796, 6.149], [5.566, 3.624, 7.104], [1.861, 5.089, 9.489], [5.564, 9.788, 10.681], [1.575, 1.293, 9.762], [2.477, 4.132, 6.623], [10.492, 2.224, 7.799], [3.914, 5.82, 15.761], [1.813, 7.736, 14.734], [3.041, 9.392, 9.999], [5.765, 5.105, 12.047], [5.664, 2.043, 7.417], [4.088, 3.887, 6.476], [4.992, 8.235, 8.476], [2.015, 0.032, 10.729], [6.736, 4.058, 6.056], [1.242, 6.274, 10.621], [9.41, 3.754, 5.872], [3.583, 0.434, 21.756], [1.406, 2.213, 18.267], [2.17, 5.69, 22.241], [4.983, 5.665, 19.719], [2.49, 9.205, 19.961], [8.791, 2.192, 23.721], [8.793, 9.188, 23.722], [2.757, 7.238, 18.117], [1.055, 0.441, 21.956], [6.306, 3.942, 21.956], [0.734, 9.191, 23.768], [1.566, 1.956, 14.588], [10.087, 0.44, 23.348], [8.795, 6.103, 13.995], [0.107, 10.211, 17.581], [2.172, 9.19, 22.242], [5.441, 3.675, 14.886], [8.792, 5.692, 23.723], [0.312, 7.73, 18.693], [8.892, 3.836, 19.673], [10.029, 2.406, 18.786], [2.615, 3.657, 14.488], [7.682, 0.732, 18.009], [5.042, 9.29, 19.848], [4.005, 7.473, 19.679], [6.422, 2.29, 18.482], [8.835, 7.435, 21.764], [3.541, 9.188, 23.714], [8.835, 0.436, 21.765], [0.733, 2.191, 23.769], [1.703, 9.156, 18.05], [5.101, 4.028, 17.569], [1.999, 5.728, 14.776], [6.307, 0.443, 21.956], [3.582, 3.938, 21.758], [1.054, 3.94, 21.953], [4.835, 7.44, 23.343], [0.148, 2.417, 13.469], [7.423, 9.191, 22.249], [2.17, 2.191, 22.241], [2.431, 5.705, 20.129], [5.981, 2.191, 23.77], [5.455, 7.626, 18.015], [7.691, 3.923, 18.011], [2.378, 2.233, 20.11], [4.834, 0.439, 23.342], [10.087, 3.94, 23.347], [1.251, 5.877, 18.27], [0.616, 5.592, 16.334], [1.056, 7.44, 21.955], [6.308, 7.442, 21.958], [3.712, 4.083, 19.663], [4.835, 3.94, 23.342], [5.982, 5.69, 23.77], [6.49, 10.443, 13.805], [6.504, 9.497, 18.337], [7.71, 5.665, 20.099], [7.422, 2.192, 22.248], [3.54, 2.188, 23.712], [3.542, 5.692, 23.713], [0.735, 5.689, 23.768], [10.087, 7.44, 23.347], [10.221, 5.342, 19.438], [9.036, 7.244, 19.534], [3.584, 7.436, 21.757], [4.876, 2.401, 19.792], [7.785, 8.823, 19.738], [8.832, 3.939, 21.765], [7.422, 5.691, 22.25], [5.981, 9.193, 23.769], [3.879, 0.52, 19.678], [0.701, 2.119, 16.356], [3.067, 5.978, 12.976], [2.005, 0.003, 14.611], [8.36, 8.609, 14.336], [7.49, 2.4, 20.139], [5.241, 0.601, 18.113], [4.221, 3.896, 12.768], [8.287, 0.6, 15.377], [3.172, 9.019, 16.488], [4.175, 8.944, 14.2], [9.394, 1.07, 17.018], [8.543, 3.732, 15.136], [6.975, 2.19, 14.127], [6.538, 5.74, 18.344], [2.294, 4.013, 18.134], [8.51, 5.526, 15.948], [4.706, 0.017, 12.728], [4.878, 7.806, 16.043], [2.562, 0.574, 18.141], [8.291, 6.703, 17.748], [9.579, 4.056, 13.435]]}, "structure_after_r2SCAN": {"cell_angstrom": [10.5, 10.5, 29.0], "elements": "O O O Si O O Si O O Si Si Si O O Si Si O Si O Si O Si Si Si O O Si O Si O O O Si Si O O Si O O Si O O Si O O O O O O O O O O Si O Si Si O O Si O O O O O O O O Si O O O O Hf Hf O O O O O O O O Hf Hf O O Hf O O O Hf O O O O Hf Hf O O O O Hf O Hf O O O Hf O Hf Hf O O O O O Hf Hf Hf O O O Hf Hf O O Hf O Hf O O O Hf O Hf O O O O Hf O Hf O O O O O O Y O O O Sc O Y Sc O Sc Sc Sc O O Sc", "tags": "01101111001111000100001000001101110101111011110100001100111001111000101021211221222121121211111111222211122221221211122112212211122222112112221111111111111111111111", "positions_angstrom": [[9.99, 1.163, 5.427], [7.102, 1.372, 10.819], [7.08, 7.405, 12.369], [6.334, 0.602, 7.217], [10.218, 8.29, 9.383], [6.516, 6.074, 15.86], [8.545, 7.384, 13.079], [0.658, 9.837, 11.224], [8.33, 4.993, 7.919], [7.31, 4.896, 9.183], [0.401, 2.426, 9.373], [4.552, 8.675, 9.969], [8.428, 9.631, 10.682], [0.526, 3.98, 9.852], [10.016, 8.405, 7.807], [2.273, 7.023, 7.037], [2.165, 5.665, 6.139], [5.328, 4.933, 15.769], [5.89, 4.426, 8.503], [10.462, 2.546, 6.216], [2.137, 4.033, 8.208], [7.879, 7.685, 5.993], [6.191, 6.535, 11.309], [8.198, 4.75, 6.302], [9.816, 9.944, 7.306], [5.176, 10.099, 6.665], [4.969, 8.501, 6.887], [7.59, 0.715, 6.198], [8.295, 2.469, 10.895], [7.094, 6.299, 9.959], [8.616, 7.689, 7.431], [5.097, 1.927, 12.908], [1.938, 5.632, 11.828], [9.894, 8.892, 10.827], [2.608, 6.528, 8.562], [7.88, 3.794, 10.146], [9.007, 10.452, 5.982], [0.845, 5.236, 13.004], [2.803, 4.544, 10.843], [7.126, 10.403, 10.166], [2.771, 0.772, 12.123], [3.49, 7.952, 6.442], [7.624, 9.828, 14.615], [6.667, 9.349, 15.874], [9.619, 1.85, 10.248], [8.295, 2.922, 12.449], [8.546, 9.016, 5.23], [9.676, 7.776, 11.984], [6.987, 0.029, 8.582], [0.841, 7.789, 7.086], [8.214, 6.169, 5.46], [1.482, 3.083, 5.855], [4.843, 7.404, 10.921], [2.728, 9.13, 14.682], [6.249, 7.796, 6.149], [5.566, 3.624, 7.104], [1.855, 5.109, 9.455], [5.667, 9.776, 10.655], [1.608, 1.34, 9.768], [2.477, 4.132, 6.623], [10.492, 2.224, 7.799], [4.05, 5.941, 15.506], [1.961, 7.707, 14.712], [3.167, 9.53, 10.21], [5.866, 5.125, 11.939], [5.664, 2.043, 7.417], [4.088, 3.887, 6.476], [4.992, 8.235, 8.476], [2.018, 0.146, 10.814], [6.736, 4.058, 6.056], [1.222, 6.292, 10.565], [9.41, 3.754, 5.872], [3.749, 0.788, 21.347], [1.543, 2.441, 17.754], [2.337, 6.045, 21.832], [5.095, 6.003, 19.355], [2.61, 9.563, 19.551], [8.957, 2.546, 23.312], [8.959, 9.542, 23.313], [2.855, 7.546, 17.757], [1.222, 0.795, 21.547], [6.473, 4.296, 21.547], [0.9, 9.546, 23.359], [1.819, 1.883, 14.03], [10.253, 0.794, 22.939], [8.853, 5.99, 13.865], [0.361, 10.924, 17.451], [2.338, 9.544, 21.832], [5.637, 3.809, 14.692], [8.958, 6.046, 23.314], [0.414, 8.131, 18.195], [9.081, 4.228, 19.281], [10.194, 2.974, 18.209], [2.781, 3.674, 14.179], [7.839, 1.155, 17.47], [5.181, 9.634, 19.432], [4.133, 7.81, 19.278], [6.606, 2.658, 18.105], [9.001, 7.789, 21.355], [3.708, 9.542, 23.305], [9.001, 0.79, 21.356], [0.899, 2.546, 23.36], [1.83, 9.568, 17.663], [5.265, 4.29, 17.31], [2.114, 5.691, 14.651], [6.474, 0.797, 21.547], [3.748, 4.292, 21.349], [1.22, 4.295, 21.544], [5.001, 7.795, 22.934], [0.35, 2.418, 13.029], [7.589, 9.546, 21.84], [2.336, 2.546, 21.832], [2.563, 6.01, 19.733], [6.147, 2.545, 23.36], [5.598, 7.936, 17.68], [7.872, 4.352, 17.619], [2.529, 2.56, 19.664], [5.0, 0.794, 22.932], [10.253, 4.294, 22.938], [1.375, 6.193, 17.958], [0.545, 5.674, 16.096], [1.222, 7.794, 21.546], [6.474, 7.796, 21.549], [3.845, 4.374, 19.231], [5.001, 4.294, 22.933], [6.148, 6.044, 23.361], [6.637, 10.422, 13.481], [6.658, 9.857, 17.941], [7.856, 6.035, 19.721], [7.588, 2.546, 21.839], [3.706, 2.543, 23.303], [3.708, 6.046, 23.304], [0.901, 6.044, 23.359], [10.253, 7.794, 22.938], [10.374, 5.8, 19.195], [9.193, 7.633, 19.141], [3.75, 7.79, 21.348], [5.066, 2.733, 19.451], [7.946, 9.227, 19.34], [8.998, 4.293, 21.356], [7.588, 6.046, 21.841], [6.147, 9.547, 23.36], [4.056, 0.891, 19.277], [0.988, 2.362, 15.808], [3.118, 6.066, 12.85], [1.791, -0.09, 14.542], [8.512, 8.553, 14.208], [7.712, 2.762, 19.724], [5.448, 0.972, 17.751], [4.299, 3.919, 12.55], [8.518, 0.634, 14.964], [3.415, 9.262, 16.19], [4.137, 9.066, 13.838], [9.543, 1.591, 16.45], [8.817, 3.545, 15.145], [7.008, 2.188, 14.014], [6.662, 6.107, 18.028], [2.432, 4.338, 17.701], [8.779, 5.531, 15.894], [4.8, 0.052, 12.556], [5.024, 7.968, 15.745], [2.852, 0.899, 17.68], [8.439, 7.026, 17.395], [9.731, 3.984, 13.388]]}, "run_times": ["melt and quench of 2 cells with the learned potential PET-MAD, 64 runs (164 atoms): 3,015 to 5,520 s each on 4 vCPUs (AMD EPYC, Intel Xeon).", "r²SCAN relaxation, 128 runs (164 atoms): 101 to 997 s each on 16 vCPUs (AMD EPYC, Intel Xeon).", "HSE06 single point, 4 runs (164 atoms): 421 to 898 s each on 16 vCPUs (AMD EPYC, Intel Xeon)."]}